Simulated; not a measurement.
{"formula": "NdFe4Al8", "space_group": "I4/mmm", "property": "surface energy and work function", "of": {"face": "(1 1 0)", "terminations": ["2 Al, with 2 Al at 0.74 Å and 2 Fe at 1.71 Å beneath it as cut", "NdFe2, with 2 Al at 1.41 Å beneath it as cut"]}, "method": {"name": "r²SCAN on a slab", "program": "our DFT code", "known_error": "In our r²SCAN tests on four faces of Fe and Ni, work functions were 0.25 to 1.0 eV too low, and Fe's mean surface energy matched measurement; other magnets' are untested."}, "notes": ["The slab was started in the crystal's magnetic order, and no other was tried at the face.", "The surface stress is rough: in our test on one face of a metal, it went from 0.8 to 1.9 N/m with the mesh and the thickness.", "The moments are sizes, for each element's outermost atoms, however deep those lie. Each is within a sphere whose radius is about 0.4 of its atom's shortest bond, so a change in that bond at the face changes the value by that alone.", "The cut breaks 25.6 Fe–Al (2.54 to 2.66 Å), 19.2 Nd–Al (3.03 to 3.20 Å), 6.4 Al–Al (2.81 Å) and 6.4 Nd–Fe (3.36 Å) bonds per nm², for the two new faces together.", "The slab's two sides differ, so its energy and stress are their means, and any pair of numbers is in the order of the terminations.", "The slab is bare and stoichiometric. A learned potential (PET-OMat) chose its cut and starting positions, from which r²SCAN relaxed it, with its middle held. A reconstruction may have been missed, and no other thickness was tried.", "The remaining notes are on the crystal's structure and ground state.", "Nd is calculated as trivalent, with its 4f electrons held in the core, so their moment and levels are left out. Its PAW file is pslibrary's, regenerated with an added f projector that was set by agreement with VASP.", "r²SCAN can give a metal moments that are too large, or that the real one lacks, and can choose the wrong order."], "caution": "The crystal's structure or ground state is in some doubt; see the notes after the results.", "values": {"mean_surface_energy_J_per_m2": 1.88, "work_function_eV": [4.04, 3.25], "mean_tensile_surface_stress_averaged_over_directions_N_per_m": 0.9, "outer_atoms_move_out_from_slab_middle_A": [{"Al": -0.11}, {"Fe": -0.12, "Nd": 0.12}], "moment_within_spheres_of_topmost_atoms_μB": [{"Fe": 2.18}, {"Fe": 2.76}], "their_moment_within_spheres_in_the_crystal_μB": [{"Fe": 2.09}, {"Fe": 2.09}]}, "structure": {"cell": {"a": 8.807, "c": 5.01}, "sites": [["Nd", "2a", 0, 0, 0], ["Fe", "8f", 0.25, 0.25, 0.25], ["Al", "8i", 0.3437, 0, 0], ["Al", "8j", 0.2745, 0.5, 0]], "relaxed_in": "r²SCAN", "starting_structure": "a calculated one from the Materials Project", "slab": {"atoms": 26, "thickness_A": 12.5, "surface_cell": {"a": 5.01, "b": 6.71, "gamma": 68.1}}}, "ground_state": {"method": "r²SCAN", "program": "our DFT code", "energy_above_hull_meV_per_atom": 0, "magnetic_order_without_4f_moments": "ferromagnetic", "kind_of_order_is_decided_in_this_method": false}, "notes_on_the_results": {"notes": ["Another cut of this face gives 1.93 J/m², as the mean of its two sides.", "Another cut of this face gives 1.98 J/m².", "The remaining notes are on the crystal's structure and ground state.", "The magnetic order is undecided, since the lowest states are too close to rank with confidence."]}, "run_times": {"this_property": ["The learned potential PET-OMat, first guess at the structure, which DFT may not use (13 atoms): 9 s on 4 vCPUs (AMD EPYC).", "The learned potential PET-OMat, screening and relaxations of candidate slabs, 3 runs (at most 96 atoms): from 52 s (1 face) to 2.5 min (12 faces) on 16 vCPUs, summing to 4.5 min.", "Our DFT code, r²SCAN relaxation in a fixed cell, 6 runs (spin-polarised, cell with vacuum): from 69 s (26 atoms, 64 k-points, 5 steps) to 4.0 min (52 atoms, 24 k-points, 6 steps) on 16 vCPUs (AMD EPYC), summing to 14 min.", "Our DFT code, r²SCAN single point, 9 runs (spin-polarised): from 15 s (13 atoms, 11×11×11 k-mesh) to 7.4 min (52 atoms, 54 k-points, cell with vacuum) on 16 vCPUs (AMD EPYC), summing to 22 min.", "Our DFT code, r²SCAN single point, 2 runs (13 atoms, spin-polarised): 2.6 min (1,215 k-points) and 12 min (1,155 k-points) on 4 vCPUs (Intel Xeon).", "Together these used 12 vCPU-hours.", "These runs were for 6 cuts of its faces together."]}}